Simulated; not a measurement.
{"formula": "Ca2Ni3CuGe4", "space_group": "P-4m2", "property": "relaxed structure and formation energy", "method": {"name": "r²SCAN", "program": "dft", "known_error": "On alloys and other crystals with few anions or none in our tests, it missed measured formation enthalpies by 0.05 eV per atom and volumes by 1.5% on average. Its competing phases and elements may have used any of our builds. Put on one zero, their energies agreed within 0.13 meV per atom in nine of ten, but about one magnetic run in fifty ended in another state."}, "notes": ["A learned potential took the relaxation's first steps, and DFT finished it. No distortion of lower symmetry was looked for, except any that an order of spins or orbitals brings, so the crystal may be unstable against one.", "The hull is built from a list of measured and predicted phases of these elements, in the same method. Most of those were relaxed by a learned potential and then loosely by DFT, which in a few left the potential's cell as it was.", "In our tests the cohesive energies of 22 transition metals missed by 0.4 eV per atom on average, and a compound carries its elements' errors in proportion.", "The states at the Fermi level are averaged over about 0.1 eV.", "A label such as Ni1 counts that element's sites, in the structure's order.", "The formation energy is relative to fcc Ca, ferromagnetic fcc Ni, fcc Cu and diamond Ge.", "Our list of phases has no other structure of this formula, so none was compared."], "values": {"formation_energy_eV_per_atom": -0.492, "energy_above_hull_meV_per_atom": 29, "cohesive_energy_eV_per_atom": 4.25, "band_gap_eV": 0.0, "states_at_fermi_level_per_eV_per_atom": 0.47, "unenhanced_sommerfeld_coefficient_mJ_per_K2_per_mol_of_atoms": 1.1, "density_g_per_cm3": 6.2, "volume_Å3_per_atom": 16.35, "magnetic_order": "none", "dimensions_of_bonding": 3, "is_polar": false, "nearest_neighbours_Å": {"Ni–Ge": 2.37, "Cu–Ge": 2.41, "Ca–Ge": 3.12}, "neighbours": {"Ca": "8 Ge (4 at 3.12 and 4 at 3.18 Å), 6 Ni (4 at 3.15 and 2 at 3.17 Å) and 2 Cu at 3.17 Å [1 more Ge at 3.69 Å]", "Ni1": "4 Ge at 2.41 Å, 4 Cu at 2.90 Å and 4 Ca at 3.17 Å", "Ni2": "5 Ge (1 at 2.37 and 4 at 2.38 Å) and 4 Ca at 3.15 Å", "Cu": "4 Ge at 2.41 Å, 4 Ni at 2.90 Å and 4 Ca at 3.17 Å", "Ge1 and Ge2": "4 Ni at 2.38 Å, 4 Ge at 2.90 Å and 4 Ca at 3.18 Å [distorted cuboctahedron]", "Ge3": "3 Ni (1 at 2.37 and 2 at 2.41 Å), 2 Cu at 2.41 Å and 4 Ca at 3.12 Å [1 more Ca at 3.69 Å]"}, "shortest_distances_of_other_pairs_Å": {"Ni–Ni": 3.78}, "lowest_mixture_of_other_formulas": [{"formula": "CaNi2Ge2", "space_group": "I4/mmm", "share_of_atoms": 0.75, "formation_energy_eV_per_atom": -0.557, "structure_is_from": "the Materials Project"}, {"formula": "CaCu2Ge2", "space_group": "I4/mmm", "share_of_atoms": 0.25, "formation_energy_eV_per_atom": -0.414, "structure_is_from": "the Materials Project"}], "energy_above_that_mixture_meV_per_atom": 29}, "structure": {"cell": {"a": 4.107, "c": 9.694}, "sites": [["Ca", "2g", 0, 0.5, 0.2497], ["Ni", "1a", 0, 0, 0], ["Ni", "2g", 0, 0.5, 0.6246], ["Cu", "1b", 0.5, 0.5, 0], ["Ge", "1c", 0.5, 0.5, 0.5], ["Ge", "1d", 0, 0, 0.5], ["Ge", "2g", 0, 0.5, 0.8693]], "relaxed_in": "r²SCAN", "before_relaxation": {"source": "a calculated one from the Alexandria database", "space_group": "P-4m2", "cell": {"a": 4.123, "c": 9.893}, "sites": [["Ca", "2g", 0, 0.5, 0.2499], ["Ni", "1a", 0, 0, 0], ["Ni", "2g", 0, 0.5, 0.6267], ["Cu", "1b", 0.5, 0.5, 0], ["Ge", "1c", 0.5, 0.5, 0.5], ["Ge", "1d", 0, 0, 0.5], ["Ge", "2g", 0, 0.5, 0.8689]]}}, "notes_on_the_results": {"notes": ["No lower state came from starting with parallel or opposed spins."]}, "run_times": {"relaxation_and_ground_state": ["The learned potential PET-OMat, first guess at the structure, which DFT may not use (10 atoms): 9 s on 4 vCPUs (AMD EPYC).", "r²SCAN single point, 10 runs: from 13 s (10 atoms, 200 k-points, light settings) to 53 s (20 atoms, 98 k-points, spin-polarised, light settings) on 4 vCPUs (AMD EPYC), summing to 4.3 min.", "r²SCAN single point (20 atoms, 128 k-points, spin-polarised, light settings): 29 s on 16 vCPUs (AMD EPYC).", "r²SCAN relaxation (10 atoms, 256 k-points, 5 steps): 12 s on 16 vCPUs (AMD EPYC).", "r²SCAN single point with band energies (10 atoms, 256 k-points, bands at 148 k-points): 14 s on 16 vCPUs (AMD EPYC).", "Together these used 33 vCPU-minutes."]}}